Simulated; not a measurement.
{"formula": "Ba2Sr(BO3)2", "space_group": "C2/m", "property": "dielectric response", "method": {"name": "r²SCAN perturbation theory, at 0 K", "program": "dft", "known_error": "In our tests against measurements, in r²SCAN, electronic permittivities of main-group and closed-shell compounds were typically 4% too high (65 crystals), and static ones under 20 were 4% off (85, mostly measured at room temperature)."}, "notes": ["The indices and the reflectance, at normal incidence, hold well below the gap and above the vibrations, and the polarisability is by Clausius and Mossotti's relation. A single permittivity is a mean over directions, and the single index and the reflectance follow from the mean electronic permittivity. The principal indices are listed lowest first, and the birefringence is their spread.", "Tensors have x along a and y in the plane of a and b, and a Born tensor is that of the atom at its site's listed position, with a row for each direction of the field. An element's sites are numbered in the structure's order.", "The listed frequencies are harmonic, at Γ and transverse, with each degenerate set given once. Stability away from Γ wasn't calculated.", "The remaining notes are on the crystal's structure and ground state.", "The gap in r²SCAN is typically 20 to 30% too narrow, by our tests."], "structure": {"cell": {"a": 9.827, "b": 5.492, "c": 6.896, "beta": 119.61}, "sites": [["Ba", "4i", 0.2063, 0, 0.683], ["Sr", "2a", 0, 0, 0], ["B", "4i", 0.4485, 0, 0.2555], ["O", "4i", 0.2882, 0, 0.1666], ["O", "8j", 0.0303, 0.2825, 0.2946]], "relaxed_in": "r²SCAN", "starting_structure": "a calculated one, made by putting other elements into a structure from the Materials Project or the Crystallography Open Database and relaxing it with the learned potential PET-OMat"}, "values": {"static_permittivity": 12.6, "electronic_permittivity": 3.17, "ionic_permittivity": 9.41, "refractive_index": 1.78, "principal_refractive_indices": [1.717, 1.803, 1.819], "birefringence": 0.101, "reflectance_below_the_gap": 0.079, "electronic_polarisability_Å3_per_formula_unit": 16.2, "static_permittivity_tensor": [[11.3, 0, -0.7], [0, 13.1, 0], [-0.7, 0, 13.3]], "electronic_permittivity_tensor": [[3.29, 0, 0.09], [0, 3.25, 0], [0.09, 0, 2.97]], "born_charges_e": [{"site": "Ba", "mean": 2.69, "tensor": [[2.81, 0, 0], [0, 2.79, 0], [-0.02, 0, 2.46]]}, {"site": "Sr", "mean": 2.57, "tensor": [[2.75, 0, -0.1], [0, 2.35, 0], [0.02, 0, 2.61]]}, {"site": "B", "mean": 1.97, "tensor": [[2.41, 0, 0.78], [0, 2.74, 0], [0.82, 0, 0.76]]}, {"site": "O1", "mean": -1.93, "tensor": [[-2.5, 0, -0.59], [0, -1.75, 0], [-0.57, 0, -1.56]]}, {"site": "O2", "mean": -2.0, "tensor": [[-2.05, 0.28, -0.07], [0.25, -2.48, 0.14], [-0.11, 0.14, -1.48]]}], "infrared_active_frequencies_cm-1": [104, 123, 143, 146, 185, 191, 204, 250, 293, 564, 590, 733, 911, 1198, 1226], "permittivity_that_each_adds": [2.72, 1.33, 0.25, 0.85, 1.23, 0.65, 1.08, 0.6, 0.27, 0.01, 0.01, 0.05, 0.0, 0.19, 0.18], "other_optical_frequencies_cm-1": [80, 87, 115, 135, 166, 177, 224, 264, 284, 566, 584, 772, 919, 1185, 1229], "highest_polar_longitudinal_frequency_cm-1": 1328}, "ground_state": {"method": "r²SCAN", "program": "dft", "energy_above_hull_meV_per_atom": 0, "magnetic_order": "none"}, "notes_on_the_results": {"notes": ["Of the 9.41 that the ions add to the mean permittivity, 2.72 comes from the vibration at 104 cm⁻¹ (kinetic energy 41% O, 39% Ba and 12% Sr), 1.33 from that at 123 cm⁻¹ (40% Ba, 31% Sr and 25% O) and 1.23 from that at 185 cm⁻¹ (63% O and 25% Sr). The polar vibrations' mean frequency, weighted by what each adds and taken over inverse squares, is 139 cm⁻¹.", "The lowest optical vibration's kinetic energy is 88% Ba and 11% O, and the highest one's 74% B and 26% O.", "The structure's symmetry forbids piezoelectricity."]}, "run_times": {"this_property": ["r²SCAN DFPT Γ-point phonons, permittivity and Born charges with their ground state (11 atoms, 60 k-points, further k-points of its own for the field's response): 10 s on 16 vCPUs (AMD EPYC)."]}}